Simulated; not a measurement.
{"formula": "YSi", "space_group": "Cmcm", "property": "relaxed structure and ground state", "method": {"name": "SCAN", "program": "VASP 6.6.1", "in_general": "The crystal is relaxed with density functional theory in VASP, a plane-wave PAW code, using SCAN, a meta-GGA functional, with spin. DFT starts from a learned potential's guess (PET-MAD or PET-OMat) where that lies near the starting structure, and from the starting structure too where the guess goes far. A few collinear magnetic orders are tried wherever a moment survives, and the relaxation keeps the starting symmetry unless such an order lowers it. All this is at 0 K, for perfectly ordered crystals, without zero-point energy, spin–orbit coupling, a Hubbard U or long-range dispersion forces. VASP gives the energies, forces and stresses, and our own optimiser moves the atoms and the cell, with the stress corrected for the finite cutoff."}, "values": {"volume_Å3_per_atom": 21.62, "density_g_per_cm3": 4.49, "formation_energy_eV_per_atom": -0.886, "band_gap_eV": 0.0, "magnetic_order": "none"}, "structure": {"cell": {"a": 4.283, "b": 10.546, "c": 3.83}, "sites": [["Y", "4c", 0, 0.1406, 0.25], ["Si", "4c", 0, 0.4244, 0.25]], "relaxed_in": "SCAN", "starting_structure": "a calculated one from the Materials Project", "before_relaxation": {"space_group": "Cmcm", "cell": {"a": 4.287, "b": 10.568, "c": 3.834}, "sites": [["Y", "4c", 0, 0.1406, 0.25], ["Si", "4c", 0, 0.4245, 0.25]]}}, "notes_on_the_results": {"notes": ["Relaxed YSi: space group Cmcm, 4 atoms in the primitive cell, 21.62 Å³ per atom, 4.49 g/cm³", "Neighbours: Y has 7 Si (4 at 2.95, 1 at 2.99 and 2 at 3.13 Å) and 6 Y (2 at 3.53 and 4 at 3.69 Å). Si has 2 Si at 2.49 Å (100° apart) and 7 Y (4 at 2.95, 1 at 2.99 and 2 at 3.13 Å).", "Formation energy: −0.886 eV per atom, from hcp Y (space group P6_3/mmc, ferromagnetic in SCAN, unlike the real metal) and Si (space group Fd-3m).", "Magnetism: no moments. No lower state came from starting with parallel spins. The first, coarse run had moments, which died in the relaxation.", "Band gap (SCAN): none, so it is a metal. The density of states at the Fermi level, averaged over about 0.1 eV, is 0.48 per eV per atom."]}, "run_times": {"this_calculation": ["VASP, SCAN single point, 3 runs (4 atoms, light settings): from 47 s (256 k-points) to 1.9 min (256 k-points, spin-polarised) on 4 vCPUs (AMD EPYC), summing to 3.5 min.", "The learned potential PET-OMat, finite-difference Hessian to precondition DFT's relaxation, 2 runs (4 atoms): 8 to 12 s each on 4 vCPUs (AMD EPYC).", "VASP, SCAN relaxation, 2 runs (4 atoms): 3.0 min (216 k-points, spin-polarised, 4 steps) and 3.4 min (1,280 k-points, 3 steps) on 16 vCPUs (AMD EPYC).", "VASP, SCAN single point with band energies (4 atoms, 480 k-points, bands at 238 k-points): 4.9 min on 4 vCPUs (AMD EPYC).", "Together these used 2.3 vCPU-hours."]}}